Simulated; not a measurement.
{"formula": "Ba2AgIn3Sn4", "space_group": "P-4m2", "property": "orbital make-up of the electronic states", "method": {"name": "r²SCAN, with Löwdin's projections of the states", "program": "our DFT code", "known_error": "In our tests on 61 crystals, our DFT code and VASP agreed within 0.05 eV on a centre and 1 point on a share nine times in ten, but another choice of orbitals often changes a share by 10 to 60% of itself, and typically moves a centre by 0.1 eV, or by 0.3 for an early metal's d and 0.7 for a metal's p."}, "notes": ["Our DFT code projects the states on free atoms' orbitals, made orthogonal by Löwdin's method, and our own script averages over energy, so counts and shares are approximate.", "A shell's centre is the mean energy of the middle 80% of its filled states, over all its element's atoms, and its marks are the means around their 10% and 90% points. Its count includes its share of the bonds, so a formally empty shell has one too.", "Energies are from the Fermi level, and states are counted down to −12 eV, or −17 for Ba 5p, In 5s, In 5p, Sn 5s and Sn 5p. A shell may have gaps between its marks, so its centre is a mean and needn't be a level. Weight in a distant band can pull a mark far out, and the centre too.", "Densities of states are of both spins, and are converged to about 5%, except beside narrow peaks and in dips. Those at the Fermi level are averaged over about 0.1 eV, so beside a steep edge they take in its tail.", "The rest of the states lies in shells that aren't named, such as most elements' outer s, or in no orbital, as between the atoms. Most metals' empty p shells aren't projected on, so their neighbours' counts and shares take in part of that weight.", "The empty d shell of Ba is projected on for the shares, and not for the counts.", "The d shell of Ba is wide enough to take in part of the neighbours' states, so its weight at the Fermi level can be too high.", "These states are calculated without spin–orbit coupling, which would split Ba 5p, In 5p and Sn 5p.", "The remaining notes are on the crystal's structure and ground state.", "r²SCAN puts grey tin, the reference for Sn, about 0.1 eV per atom too far below white tin, the metal (against the real difference in Mehl et al., arXiv:2010.07168). So a metal's formation energy can be about 0.1 eV too high for each Sn atom, as our fit to measured intermetallics also finds, with a wide scatter. That changes its energy above the hull only where elemental Sn is a competing phase."], "values": {"filled_shells": {"Ba 5p": {"electrons_per_atom": 6.0, "centre_eV": -14.51, "lower_mark_eV": -14.6, "upper_mark_eV": -14.4}, "Ag 4d": {"electrons_per_atom": 9.9, "centre_eV": -4.77, "lower_mark_eV": -5.2, "upper_mark_eV": -4.1}, "In 5s": {"electrons_per_atom": 1.2, "centre_eV": -6.13, "lower_mark_eV": -9.3, "upper_mark_eV": -2.3}, "In 5p": {"electrons_per_atom": 2.2, "centre_eV": -3.68, "lower_mark_eV": -8.5, "upper_mark_eV": -1.0}, "Sn 5s": {"electrons_per_atom": 1.5, "centre_eV": -7.38, "lower_mark_eV": -9.5, "upper_mark_eV": -2.5}, "Sn 5p": {"electrons_per_atom": 3.0, "centre_eV": -2.73, "lower_mark_eV": -6.6, "upper_mark_eV": -0.6}}, "states_at_the_fermi_level_per_eV_per_atom": 0.32, "mean_states_per_eV_per_atom_in_ranges_from_the_fermi_level": {"−1.5 to 0 eV": 0.4, "−0.3 to 0 eV": 0.32, "0 to 0.3 eV": 0.33, "0 to 1.5 eV": 0.46}, "shares_at_the_fermi_level_percent": {"Sn 5p": 42, "In 5p": 18, "Ba 5d": 14, "In 5s": 9, "Sn 5s": 8, "Ag 4d": 1, "the rest": 8}, "states_at_the_fermi_level_per_eV_per_atom_of_its_element": {"Ba 5d": 0.22, "Ag 4d": 0.037, "In 5s": 0.097, "In 5p": 0.19, "Sn 5s": 0.065, "Sn 5p": 0.34}}, "structure": {"cell": {"a": 5.167, "c": 11.374}, "sites": [["Ba", "2g", 0, 0.5, 0.24], ["Ag", "1a", 0, 0, 0], ["In", "1b", 0.5, 0.5, 0], ["In", "2g", 0, 0.5, 0.629], ["Sn", "1c", 0.5, 0.5, 0.5], ["Sn", "1d", 0, 0, 0.5], ["Sn", "2g", 0, 0.5, 0.8774]], "relaxed_in": "r²SCAN", "starting_structure": "a calculated one from the Alexandria database"}, "ground_state": {"method": "r²SCAN", "program": "our DFT code", "energy_above_hull_meV_per_atom": 41, "magnetic_order": "none"}, "notes_on_the_results": {"notes": ["Within 1.5 eV of the Fermi level the density of states, per eV and atom and averaged over about 0.1 eV, is highest (0.67) at +1.45 eV. Within 1.5 eV of the Fermi level it is lowest (0.31) at −0.20 eV."]}, "run_times": {"this_property": ["Our DFT code, r²SCAN single point with density of states, 2 runs (10 atoms, 147 k-points, 1,014-point k-mesh for the density of states): 39 to 42 s each on 16 vCPUs (AMD EPYC).", "Of these, the runs added for the analysis of the shells (methods run: r²SCAN) used 11 vCPU-minutes.", "Of these, the runs added for the analysis of the Fermi level (methods run: r²SCAN) used 10 vCPU-minutes.", "A calculation may also rest on runs that weren't added for it."]}}